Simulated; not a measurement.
{"formula": "Li4PuO4", "space_group": "C2/m", "property": "relaxed structure and formation energy", "method": {"name": "r²SCAN", "program": "dft", "known_error": "On compounds of Pa to Cm in our tests, with or without rVV10, it missed over 50 measured formation enthalpies by 0.07 to 0.08 eV per atom and 147 volumes by 2.2% on average."}, "notes": ["A learned potential took the relaxation's first steps, and DFT finished it. No distortion of lower symmetry was looked for, except any that an order of spins or orbitals brings, so the crystal may be unstable against one.", "The values with spin–orbit coupling rest on a further run, with no atom moved and the spins started along c. All the others leave it out. With Pa to Cm we haven't tested the coupling's effect on the formation energy against measurement, and it can differ much between functionals and between programs.", "The hull is built from a list of measured and predicted phases of these elements, in the same method. Most of those were relaxed by a learned potential and then loosely by DFT, which in a few left the potential's cell as it was.", "In our tests the cohesive energies of Th to Cm missed by up to 1 eV per atom.", "The density takes Pu's mass number as 244.", "A label such as Li1 counts that element's sites, in the structure's order.", "The formation energy is relative to bcc Li, distorted δ-Pu (not its usual form, antiferromagnetic in r²SCAN, unlike the real metal) and O₂ molecules.", "Our list of phases has no other structure of this formula, so none was compared.", "A partly filled 5f shell has several states in r²SCAN, and a calculation can end in one that is up to 0.1 eV per atom above the lowest, with another gap and another ranking of the magnetic orders.", "The moments on plutonium are the spins alone, without the orbital moment, which opposes the spin and is usually as large or larger. The real moments on plutonium, and their order, may be quite different, or they may vanish.", "Plutonium has no stable isotope, so this crystal is radioactive.", "Its gap is called direct or indirect in the zone of the magnetic cell, which is twice as large as the crystal's primitive cell and folds its bands. r²SCAN puts the filled 5f levels of plutonium too high and the empty ones too low, so the real gap may be much wider than r²SCAN's, as it was by 1.5 to 2 eV in our tests of three dioxides.", "With spin–orbit coupling a gap in r²SCAN is usually too narrow, so it needn't be nearer the real one than the gap without.", "r²SCAN can choose the wrong magnetic order, or give one to a crystal that really has none."], "structure": {"cell": {"a": 10.291, "b": 3.273, "c": 7.566, "beta": 124.19}, "sites": [["Li", "4i", 0.1992, 0, 0.8117], ["Li", "4i", 0.3548, 0, 0.6075], ["Pu", "2a", 0, 0, 0], ["O", "4i", 0.2193, 0, 0.3063], ["O", "4i", 0.4157, 0, 0.1189]], "relaxed_in": "r²SCAN", "before_relaxation": {"source": "a calculated one from the Alexandria database", "space_group": "C2/m", "cell": {"a": 10.402, "b": 3.285, "c": 7.602, "beta": 124.1}, "sites": [["Li", "4i", 0.2005, 0, 0.8137], ["Li", "4i", 0.356, 0, 0.6087], ["Pu", "2a", 0, 0, 0], ["O", "4i", 0.218, 0, 0.3031], ["O", "4i", 0.4173, 0, 0.1201]]}}, "values": {"formation_energy_eV_per_atom": -2.417, "energy_above_hull_meV_per_atom": 98, "cohesive_energy_eV_per_atom": 4.74, "band_gap_eV": 1.48, "gap_is_direct": true, "least_direct_gap_eV": 1.48, "density_g_per_cm3": 5.29, "volume_Å3_per_atom": 11.71, "magnetic_order": "antiferromagnetic", "kind_of_order_is_decided_in_this_method": true, "net_moment_μB_per_formula_unit": 0.0, "formation_energy_with_spin_orbit_eV_per_atom": -2.431, "band_gap_with_spin_orbit_eV": 1.23, "dimensions_of_bonding": 3, "is_polar": false, "nearest_neighbours_Å": {"Li–O": 1.89, "Pu–O": 2.14}, "neighbours": {"Li1": "5 O (1 at 2.13, 2 at 2.24 and 2 at 2.25 Å) [LiO₅ square pyramid]", "Li2": "4 O (1 at 1.89, 2 at 2.06 and 1 at 2.09 Å) [LiO₄, with angles of 96, 103, 105 and 148°]", "Pu": "6 O (2 at 2.14 and 4 at 2.26 Å) [PuO₆ octahedron]", "O1": "5 Li (1 at 1.89, 2 at 2.06 and 2 at 2.24 Å) and 1 Pu at 2.14 Å", "O2": "4 Li (1 at 2.09, 1 at 2.13 and 2 at 2.25 Å) and 2 Pu at 2.26 Å"}, "shortest_distances_of_other_pairs_Å": {"Li–Li": 2.46, "Li–Pu": 2.96, "Pu–Pu": 3.27}, "lowest_mixture_of_other_formulas": [{"formula": "Li2O", "space_group": "Fm-3m", "share_of_atoms": 0.667, "formation_energy_eV_per_atom": -1.982, "structure_is_from": "the Materials Project"}, {"formula": "PuO2", "space_group": "Fm-3m", "share_of_atoms": 0.333, "formation_energy_eV_per_atom": -3.581, "structure_is_from": "the Materials Project"}], "energy_above_that_mixture_meV_per_atom": 98}, "notes_on_the_results": {"notes": ["Through its 5 O, Li1 shares edges with 5 Li and 3 Pu, and corners with 7 Li (Li–O–Li 103 to 174°) and 2 Pu. Through its 4 O, Li2 shares edges with 3 Li and 2 Pu, and corners with 9 Li (Li–O–Li 103 to 174°) and 1 Pu. Through its 6 O, Pu shares edges with 10 Li and 2 Pu, and corners with 6 Li."]}, "run_times": {"relaxation_and_ground_state": ["The learned potential PET-OMat, first guess at the structure, which DFT may not use (9 atoms): 8 s on 4 vCPUs (AMD EPYC).", "r²SCAN single point, 7 runs (spin-polarised): from 21 s (9 atoms, 108 k-points) to 30 s (9 atoms, 144 k-points, light settings) on 4 vCPUs (Intel Xeon), summing to 3.0 min.", "r²SCAN single point, 8 runs (spin-polarised): from 8 s (18 atoms, 80 k-points, light settings) to 71 s (18 atoms, 210 k-points) on 16 vCPUs (Intel Xeon), summing to 3.7 min.", "r²SCAN relaxation, 2 runs (spin-polarised): 43 s (9 atoms, 200 k-points, 8 steps) and 2.5 min (18 atoms, 210 k-points, 7 steps) on 16 vCPUs (Intel Xeon).", "r²SCAN single point with band energies, 3 runs (18 atoms, spin-polarised): from 14 s (36 k-points, bands at 12 k-points) to 54 s (210 k-points, bands at 190 k-points) on 16 vCPUs (Intel Xeon), summing to 97 s.", "r²SCAN+SOC single point with band energies, 2 runs (18 atoms, 36 k-points): 2.0 min (bands at 12 k-points) and 7.7 min (with a search for the band edges over many further k-points) on 16 vCPUs (Intel Xeon).", "Together these used 5.1 vCPU-hours."]}}